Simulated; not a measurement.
{"formula": "NiSO4", "space_group": "Cmcm", "property": "surface energy and band edges", "of": {"face": "(1 1 2)", "termination": "O, with O at 0.24 Å and O at 0.42 Å beneath it as cut"}, "method": {"name": "r²SCAN+U (U = 2.4 eV on Ni) on a slab, with HSE06 for the band edges that are marked so", "program": "dft", "known_error": "Magnets with a gap are untested, and on ten faces of other crystals ionisation energies were on average 0.8 eV too low in r²SCAN and 0.4 eV off in HSE06, and up to 1.7 and 1.1 too low. No slab in those tests had a U."}, "notes": ["The slab was started in the crystal's magnetic order, and no other was tried at the face.", "The band edges are the crystal's own, and leave out the face's states in the gap.", "The moments are sizes, for each element's outermost atoms, however deep those lie. Each is within a sphere whose radius is about 0.4 of its atom's shortest bond, so a change in that bond at the face changes the value by that alone.", "The cut breaks 7.9 Ni–O (2.11 Å) and 4.0 S–O (1.46 Å) bonds per nm², for the two new faces together.", "With a U, the d or f electrons at a face may have several states, and no other was sought.", "The slab is bare and stoichiometric. A learned potential (PET-OMat) chose its cut and starting positions, from which r²SCAN+U relaxed it, with its middle held. A reconstruction may have been missed.", "The remaining notes are on the crystal's structure and ground state.", "In our tests on oxides of divalent Mn or Ni, the gap in r²SCAN with a U was mostly too narrow, by up to 1.8 eV.", "r²SCAN+U can choose the wrong magnetic order, or give one to a crystal that really has none."], "caution": "Some of these results are doubtful; see the notes after them.", "structure": {"cell": {"a": 5.17, "b": 7.864, "c": 6.323}, "sites": [["Ni", "4a", 0, 0, 0], ["S", "4c", 0, 0.3516, 0.25], ["O", "8f", 0, 0.2516, 0.0564], ["O", "8g", 0.2352, 0.4649, 0.25]], "relaxed_in": "r²SCAN+U (U = 2.4 eV on Ni)", "starting_structure": "a measured one from the Crystallography Open Database", "slab": {"atoms": 168, "thickness_A": 17.9, "surface_cell": {"a": 9.41, "b": 11.34, "gamma": 70.8}}}, "values": {"surface_energy_J_per_m2": 0.65, "ionisation_energy_eV": 8.32, "electron_affinity_eV": 4.58, "ionisation_energy_hse06_eV": 9.12, "electron_affinity_hse06_eV": 4.1, "gap_at_face_eV": 2.52, "filled_surface_states_above_valence_top_eV": 0.43, "empty_surface_states_below_conduction_bottom_eV": 0.78, "tensile_surface_stress_averaged_over_directions_N_per_m": 0.9, "outer_atoms_move_out_from_slab_middle_A": {"O": 0.79}, "moment_within_spheres_of_topmost_atoms_μB": {"Ni": 1.69}, "their_moment_within_spheres_in_the_crystal_μB": {"Ni": 1.73}}, "ground_state": {"method": "r²SCAN+U", "program": "dft", "energy_above_hull_meV_per_atom": 0, "magnetic_order": "antiferromagnetic"}, "notes_on_the_results": {"notes": ["Relaxing forms new S–O bonds of 1.43 Å in place of severed ones.", "It moves O atoms by up to 2.6 Å, so the values are of a face that has rearranged, and may no longer end as it was cut.", "The face's states suggest that broken S–O bonds are left dangling, and a face that rebonds can have a far lower energy and other band edges.", "Another cut of this face gives 0.65 J/m²."]}, "run_times": {"this_property": ["The learned potential PET-OMat, first guess at the structure, which DFT may not use (24 atoms): 9 s on 4 vCPUs (AMD EPYC).", "The learned potential PET-OMat, screening and relaxations of candidate slabs, 4 runs: from 1.9 min (at most 96 atoms, 1 face) to 8.2 min (at most 96 atoms, 8 faces) on 16 vCPUs, summing to 21 min.", "r²SCAN+U relaxation in a fixed cell (120 atoms, 4 k-points, spin-polarised, cell with vacuum, 6 steps): 8 s on one H100 GPU.", "r²SCAN+U relaxation in a fixed cell, 9 runs (spin-polarised, cell with vacuum): from 70 s (72 atoms, 6 k-points, 7 steps) to 7.6 min (144 atoms, 6 k-points, 8 steps) on 16 vCPUs (AMD EPYC), summing to 30 min.", "r²SCAN+U single point, 2 runs (120 atoms, 6 k-points, spin-polarised, cell with vacuum): 5 s each on one H100 GPU.", "r²SCAN+U single point, 2 runs (24 atoms, spin-polarised): 21 s (72 k-points) and 32 s (60 k-points) on 4 vCPUs.", "r²SCAN+U single point, 14 runs (spin-polarised): from 14 s (48 atoms, 24 k-points) to 4.8 min (120 atoms, 12 k-points, cell with vacuum) on 16 vCPUs, summing to 26 min.", "r²SCAN+U single point with band energies, 5 runs (bands at 14 k-points, spin-polarised, cell with vacuum): from 3.0 min (120 atoms, 12 k-points) to 6.5 min (144 atoms, 6 k-points) on 16 vCPUs (AMD EPYC), summing to 27 min.", "r²SCAN+U single point with band energies, 2 runs (24 atoms, bands at 1 k-point, spin-polarised): 16 s (36 k-points) and 22 s (24 k-points) on 4 vCPUs (AMD EPYC).", "HSE06 single point with band energies (24 atoms, 24 k-points, bands at 2 k-points, spin-polarised): 30 s on 16 vCPUs (AMD EPYC).", "HSE06 single point, out of memory (120 atoms, 4 k-points, spin-polarised, cell with vacuum): 49 s on 16 vCPUs (AMD EPYC).", "HSE06 single point, 2 runs (4 k-points, spin-polarised, cell with vacuum): 2.1 h (96 atoms) and 4.8 h (120 atoms) on 32 vCPUs.", "HSE06 single point, unfinished, 2 runs (72 atoms, 4 k-points, spin-polarised, cell with vacuum): 5.0 h each on 16 vCPUs (AMD EPYC).", "Together these used 409 vCPU-hours and 18 s of an H100.", "These runs were for 5 cuts of its faces together."]}}